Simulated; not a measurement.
{"formula": "Fe3P", "space_group": "I-4", "property": "relaxed structure and ground state", "method": {"name": "optB86b-vdW", "program": "VASP 6.6.1", "in_general": "The crystal is relaxed with density functional theory in VASP, a plane-wave PAW code, using optB86b-vdW, a nonlocal van der Waals functional, with spin. DFT starts from a learned potential's guess (PET-MAD or PET-OMat) where that lies near the starting structure, and from the starting structure too where the guess goes far. A few collinear magnetic orders are tried wherever a moment survives, and the relaxation keeps the starting symmetry unless such an order lowers it. All this is at 0 K, for perfectly ordered crystals, without zero-point energy, spin–orbit coupling or a Hubbard U. VASP gives the energies, forces and stresses, and our own optimiser moves the atoms and the cell, with the stress corrected for the finite cutoff.", "caveats": ["This functional's exchange is a GGA's, which makes a magnetic insulator's gap far too narrow, or closes it. In our test rev-vdW-DF2 gave NiCl₂ 1.0 eV, where HSE06 gave 4.2."]}, "notes": ["This functional's exchange is a GGA's, which makes a magnetic insulator's gap far too narrow, or closes it. In our test rev-vdW-DF2 gave NiCl₂ 1.0 eV, where HSE06 gave 4.2."], "values": {"volume_Å3_per_atom": 10.96, "density_g_per_cm3": 7.52, "band_gap_eV": 0.0, "magnetic_order": "ferromagnetic", "net_spin_moment_μB_per_formula_unit": 5.5, "largest_atomic_spin_moment_μB": 2.15}, "structure": {"cell": {"a": 8.979, "c": 4.349}, "sites": [["Fe", "8g", 0.0312, 0.1377, 0.2395], ["Fe", "8g", 0.0781, 0.6059, 0.0172], ["Fe", "8g", 0.1703, 0.7202, 0.491], ["P", "8g", 0.0449, 0.2094, 0.7435]], "relaxed_in": "optB86b-vdW", "starting_structure": "a calculated one from the Materials Project", "before_relaxation": {"space_group": "I-4", "cell": {"a": 9.099, "c": 4.389}, "sites": [["Fe", "8g", 0.0269, 0.1384, 0.2481], ["Fe", "8g", 0.0817, 0.6032, 0.0112], ["Fe", "8g", 0.1709, 0.717, 0.4893], ["P", "8g", 0.0425, 0.2062, 0.7467]]}}, "notes_on_the_results": {"notes": ["Relaxed Fe₃P: space group I-4, 16 atoms in the primitive cell, 10.96 Å³ per atom, 7.52 g/cm³", "Neighbours: Fe1 has 4 P (1 at 2.25, 2 at 2.29 and 1 at 2.32 Å) and 10 Fe at 2.47 to 2.89 Å. Fe2 has 2 P at 2.29 and 2.32 Å and 12 Fe at 2.36 to 2.86 Å. Fe3 has 3 P (1 at 2.23, 1 at 2.31 and 1 at 2.37 Å) and 10 Fe at 2.45 to 2.79 Å. P has 9 Fe at 2.23 to 2.37 Å.", "Elemental Fe couldn't be calculated in optB86b-vdW, so there is no formation energy.", "Magnetism: ferromagnetic, with a net moment of 5.50 μB per formula unit (μ₀M = 1.461 T). The moments within atomic spheres, whose radii are about 0.4 of each atom's shortest bond and so grow with it, are Fe1 1.50, Fe2 2.15, Fe3 1.92, P −0.08 μB.", "This is the lowest state found from 24 collinear starts. On the structure relaxed from parallel spins, rougher runs with fewer k-points give the states these energies in meV per Fe, by the share of pairs that are opposed: parallel, 0; none of Fe2–Fe3 at 2.45 Å, none of Fe1–Fe3 at 2.47 Å, all at 2.54 Å and none at 2.62 Å, +46; all of Fe2–Fe3 at 2.45 Å, none of Fe1–Fe3 at 2.47 Å, none at 2.54 Å and none at 2.62 Å, +74. With each relaxed and with the full k-points, the best other state lies 39 meV per Fe higher. The list leaves out further states, from +85 up.", "Band gap (optB86b-vdW): none, so it is a metal. The density of states at the Fermi level, averaged over about 0.1 eV, is 0.78 per eV per atom. Its spin polarisation is 25%, in favour of the minority spin."]}, "run_times": {"this_calculation": ["VASP, optB86b-vdW single point, 27 runs: from 1.7 min (16 atoms, 160 k-points, light settings) to 89 min (32 atoms, 80 k-points, spin-polarised, light settings) on 32 vCPUs, summing to 5.6 h.", "The learned potential PET-OMat, finite-difference Hessian to precondition DFT's relaxation, 5 runs: from 10 s to 15 s (both of those: 32 atoms) on 4 vCPUs, summing to 64 s.", "VASP, optB86b-vdW relaxation, 5 runs (spin-polarised): from 27 min (16 atoms, 160 k-points, 5 steps) to 8.3 h (32 atoms, 72 k-points, 7 steps) on 32 vCPUs (AMD EPYC), summing to 12 h.", "VASP, optB86b-vdW single point with band energies (16 atoms, 320 k-points, bands at 101 k-points, spin-polarised): 11 min on 32 vCPUs (AMD EPYC).", "Together these used 582 vCPU-hours."]}}